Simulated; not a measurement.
{"formula": "Cr2Ni9Ir", "space_group": "P-1", "property": "plasma frequency and Fermi velocity", "method": {"name": "r²SCAN", "program": "The DFT code and BoltzTraP2 26.3.1", "known_error": "In our tests on 28 metals, its plasma frequencies missed the measured ones by 13% in the median and were mostly too high, most of all in the magnets Fe and FeSn, at 1.7 and 2.6 times the measured."}, "notes": ["The sums over the Fermi surface are at 300 K, without spin–orbit coupling. The plasma frequency is Drude's, unscreened. All electrons are taken to have one mean free path λ, which isn't calculated. Correlations that make electrons heavier are left out.", "These are the figures of the magnetic order that is given, and can change much with that order.", "The remaining notes are on the crystal's structure and ground state.", "r²SCAN puts the magnetic metals Cr, Fe and Co too low in energy beside many of their compounds, so one that has been made can seem unstable, most of all where that element is among its competing phases.", "r²SCAN can give a metal moments that are too large, or that the real one lacks, and can choose the wrong order."], "caution": "Some of these results are doubtful; see the notes after them.", "structure": {"cell": {"a": 4.355, "b": 5.621, "c": 6.151, "alpha": 111.25, "beta": 90.02, "gamma": 104.98}, "sites": [["Cr", "2i", 0.4158, 0.7474, 0.9191], ["Ni", "1a", 0, 0, 0], ["Ni", "2i", 0.0821, 0.7524, 0.5851], ["Ni", "2i", 0.1649, 0.5032, 0.166], ["Ni", "2i", 0.2452, 0.2407, 0.7515], ["Ni", "2i", 0.3285, 0.9965, 0.3377], ["Ir", "1h", 0.5, 0.5, 0.5]], "relaxed_in": "r²SCAN", "starting_structure": "a calculated one from the Alexandria database"}, "values": {"plasma_frequency_eV": 2.36, "rms_fermi_velocity_1e5_m_per_s": 1.44, "resistivity_times_mean_free_path_1e-16_ohm_m2": 14.5, "lowest_plasma_frequency_eV": 2.14, "highest_plasma_frequency_eV": 2.65, "resistivity_times_mean_free_path_along_best_axis_1e-16_ohm_m2": 12.3, "resistivity_times_mean_free_path_along_worst_axis_1e-16_ohm_m2": 16.4, "spin_polarisation_of_current_percent": 9}, "ground_state": {"method": "r²SCAN", "program": "dft", "energy_above_hull_meV_per_atom": 63, "magnetic_order": "ferrimagnetic"}, "notes_on_the_results": {"notes": ["The plasma frequency is 2.65 eV at 10° from [110], 2.26 at 12° from [1−1−1] and 2.14 at 6° from [101], with a root mean square of 2.36.", "The resistivity times λ is 12.3 × 10⁻¹⁶ Ω m² at 14° from [110], 15.6 at 19° from [1−1−1] and 16.4 at 15° from [101], with a harmonic mean of 14.5.", "The mean plasma frequency is 1.74 eV for the majority spin and 1.60 eV for the minority spin, which add in squares. In these sums the two spins have 0.41 and 0.74 states per eV and atom, with root-mean-square velocities of 1.77 and 1.22 × 10⁵ m/s. With one relaxation time, the current's spin polarisation is 9%, in favour of the majority spin.", "A check of the slopes at some points suggests that the interpolation makes the plasma frequency about 6% too low."]}, "run_times": {"this_property": ["r²SCAN single point with band energies, 84 runs (24 atoms, 336 k-points, spin-polarised): from 94 s to 6.5 min (both of those: bands at 189 k-points) on 16 vCPUs, summing to 4.0 h.", "BoltzTraP2, band interpolation and Boltzmann transport, 3 runs (24 atoms): from 7 s (40 bands, 146 irreducible k-points) to 14 s (40 bands, 1,122 irreducible k-points) on 4 vCPUs (AMD EPYC), summing to 29 s.", "BoltzTraP2, band interpolation and Boltzmann transport, 2 runs (24 atoms, 40 bands): 36 s (3,222 irreducible k-points) and 3.8 min (9,242 irreducible k-points) on 32 vCPUs.", "Together these used 66 vCPU-hours."]}}